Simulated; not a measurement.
{"fragment": "NH2NH", "formula": "H3N2", "face": "Ni(111)", "about": "Part of a network of reactions for the thermal atomic layer deposition of Ni on itself. The slab was cut from the crystal at rev-vdW-DF2's lattice (a = 3.497 Å), and is 6.1 Å thick, with its lowest 50% of atoms held. It's a magnet in rev-vdW-DF2, with up to 0.7 μB on an atom, and the learned potentials that proposed its structures take no spin. In rev-vdW-DF2's tests of this slab with Cl, CO and an adatom, a finer k-mesh than the energies' moved an energy of adsorption by up to 0.01 eV (0.8%), a wider cell (where the site was the same) by 0.007 eV (0.4%), and more held layers by 0.01 eV (0.6%), where the percentages are of those energies' mean size. r²SCAN+rVV10 makes the clean slab a stronger magnet than rev-vdW-DF2 does (0.81 μB an atom against 0.65), and can stand apart on it: counted from CH₄ and H₂, it puts a C atom 0.48 eV higher, against at most 0.13 on the pure metals without spin.", "method": "Plane-wave PAW DFT. rev-vdW-DF2 made the structures and vibrations, from starts that learned potentials proposed, and r²SCAN+rVV10, optB88-vdW and RPBE are single points on those structures. optB88-vdW is close kin to rev-vdW-DF2, so their agreement shows little, and RPBE has no dispersion, so it binds large fragments too weakly. A star marks what is adsorbed. Each fragment is alone in its cell on a clean face, where a film that grows is crowded and rough. Energies are electronic, with no zero-point energy unless they say so. The slab is Ni64, with its lowest 32 atoms held, in a cell of 0.85 nm² by 22.5 Å, with a dipole correction. Its k-mesh is 2×2 shifted for structures and 3×3 shifted for energies, which are extrapolated from a Gaussian smearing of 0.2 eV. Each energy had a search for lower electronic states. rev-vdW-DF2's also tested for a magnet, and the other methods have spin only where it found one. Free molecules and solids were relaxed in rev-vdW-DF2 too, in cells and meshes of their own, and each method has one cutoff for them and the slab. Atoms count as bonded within 1.22 times the sum of their covalent radii plus 0.1 Å, and hollows of different stacking aren't told apart. Wavenumbers are with the slab held still, so by the reduced mass the stretch of a bond to one of its atoms is too low, by up to about half where that atom is much the lighter.", "search": "The learned potential PET-MAD relaxed 40 starts, which were made by docking it at random sites. It then tried 16 changes to the lowest. Another learned potential relaxed 96 more starts. DFT relaxed 2 of the proposed structures.", "known_errors": ["Against 9 binding energies of H, O and small molecules on Ru, Rh and Ir, derived from measurements, the mean absolute error was 0.33 eV (29% of the mean size) in rev-vdW-DF2, 0.49 (43%) in r²SCAN+rVV10, 0.33 (29%) in optB88-vdW and 0.29 (25%) in RPBE. In rev-vdW-DF2, all of them were too strong. RPBE's error is mostly that of NH₃ and two alkanes, which it binds too weakly or not at all. In rev-vdW-DF2, 7 differences between them of over 0.2 eV (0.61 on average) were 25% off, and 100% had the right sign. So rev-vdW-DF2 missed our pass mark (0.2 eV and 25%, with differences under 50% off and 85% right in sign). Trends between faces are barely tested. No measured case had a halogen, a precursor or a large ligand, or was on Mo or a compound.", "A random 75 early fragments were searched again, about three times as hard and from another seed. In rev-vdW-DF2 that found a state over 0.1 eV lower (3% of a mean formation energy) in 6 of them, by at most 0.8 eV. The larger ones among them had had about 50 to 65 starts on PET-MAD, where later ones have 112."], "formation_energy_eV": {"reaction": "2 NH3(g) → NH2NH* + 1.5 H2(g)", "rev-vdW-DF2": 0.64, "r²SCAN+rVV10": 0.55, "optB88-vdW": 0.62, "RPBE": 1.64, "range": "1.09 eV, 126% of their mean size (0.09 eV without RPBE)", "signs": "agree"}, "in_rev-vdW-DF2": {"bonded": "N to 2 Ni; N to 1 Ni", "bonds_to_the_slab_Å": {"N1–Ni(s)": [1.93, 1.93], "N3–Ni(s)": [1.99]}, "own_bonds_Å": {"N1–H2": 1.03, "N1–N3": 1.46, "N3–H4": 1.03, "N3–H5": 1.03}, "bader_charge_e": -0.29, "bader_charges_e": {"N1": -0.71, "H2": 0.36, "N3": -0.68, "H4": 0.38, "H5": 0.37}, "work_function_eV": {"clean": 5.33, "with_it": 4.12}, "d_band_centre_of_the_bonded_atoms_when_clean_eV": -1.46, "moment_of_the_cell_μB": {"clean": 41.45, "with_it": 41.19}, "largest_move_of_a_slab_atom_Å": 0.12, "wavenumbers_cm-1": "185 211 350 368 458 578 642 873 1035 1187 1293 1555 3278 3321 3368", "poses_and_their_eV_above_it_on_the_structures_mesh": [["N to 2 Ni; N to 1 Ni", 0.0], ["N to 2 Ni", 0.57]], "structure_Å": "N1 0.00 0.00 1.55; H2 0.00 0.63 2.36; N3 0.00 -1.40 1.96; H4 0.85 -1.63 2.50; H5 -0.84 -1.63 2.50; Ni(s) -1.24 0.24 0.10; Ni(s) 1.24 0.24 0.10; Ni(s) 0.00 -2.04 0.08"}, "run_times": ["a search for a fragment's poses with the learned potential PET-MAD (69 atoms): 148 s on 16 vCPUs (AMD EPYC).", "relaxations with a learned potential, and not DFT (69 atoms): 16 s on one shared H100.", "rev-vdW-DF2 relaxation of a slab, 3 runs (64 to 69 atoms): 78 to 238 s each on 16 vCPUs (AMD EPYC).", "rev-vdW-DF2 single point on a slab, with a search for lower electronic states, 3 runs (64 to 69 atoms): 121 to 168 s each on 16 vCPUs (AMD EPYC, Intel Xeon).", "r²SCAN+rVV10 single point on a slab, with a search for lower electronic states, 2 runs (64 to 69 atoms): 550 to 583 s each on 16 vCPUs (AMD EPYC, Intel Xeon).", "optB88-vdW single point on a slab, with a search for lower electronic states, 2 runs (64 to 69 atoms): 158 to 1,033 s each on 16 vCPUs (AMD EPYC, Intel Xeon).", "RPBE single point on a slab, with a search for lower electronic states, 2 runs (64 to 69 atoms): 267 to 316 s each on 16 vCPUs (Intel Xeon).", "rev-vdW-DF2 force constants of an adsorbate by finite differences in the DFT code (69 atoms): 1,130 s on 16 vCPUs (Intel Xeon)."]}